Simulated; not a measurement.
{"series": "MoCp(CO)* → Mo(Cp)* + CO* (Cp is cyclopentadienyl, C5H5), on the clean faces of conductors", "what_changes": "the face", "about": "These values are gathered from the members' own records, and the series may have further members that aren't given here. A pair of members is compared in the methods that have both. The methods disagree on it if two put it in opposite orders, each by more than any stated margin, and it's otherwise too close to tell if one is within that margin. Signs are counted likewise. A percentage is null where the mean size is within the margin. Agreement between methods doesn't show that they're right.", "quantities": [{"quantity": "the reaction's energy, in eV", "methods_and_checks": ["Plane-wave PAW DFT. rev-vdW-DF2 made the structures and vibrations, from starts that learned potentials proposed, and r²SCAN+rVV10, optB88-vdW and RPBE are single points on those structures. optB88-vdW is close kin to rev-vdW-DF2, so their agreement shows little, and RPBE has no dispersion, so it binds large fragments too weakly. A star marks what is adsorbed. Each fragment is alone in its cell on a clean face, where a film that grows is crowded and rough. Energies are electronic, with no zero-point energy unless they say so. Against 9 binding energies of H, O and small molecules on Ru, Rh and Ir, derived from measurements, the mean absolute error was 0.33 eV (29% of the mean size) in rev-vdW-DF2, 0.49 (43%) in r²SCAN+rVV10, 0.33 (29%) in optB88-vdW and 0.29 (25%) in RPBE. In rev-vdW-DF2, all of them were too strong. RPBE's error is mostly that of NH₃ and two alkanes, which it binds too weakly or not at all. In rev-vdW-DF2, 7 differences between them of over 0.2 eV (0.61 on average) were 25% off, and 100% had the right sign. So rev-vdW-DF2 missed our pass mark (0.2 eV and 25%, with differences under 50% off and 85% right in sign). Trends between faces are barely tested. No measured case had a halogen, a precursor or a large ligand, or was on Mo or a compound. In all 26 whole reactions that were checked against tabulated enthalpies (of metal halides, carbonyls and RuO₄), all four methods put the way from the gaseous precursor to the film too far uphill, by a mean 1.6 to 1.9 eV a molecule (47% to 57% of the mean size). Their spread doesn't show this error, and how it's shared among the steps is unknown."], "members": [{"member": "Mo(110)", "note": "MoCp(CO)* has a ring that lies on the slab, and holds its Mo by only one carbon, so it's well on the way to splitting. Mo(Cp)* has a ring that lies on the slab, and holds its Mo by only one carbon, so it's well on the way to splitting.", "rev-vdW-DF2": 0.57, "r²SCAN+rVV10": 0.62, "optB88-vdW": 0.5, "RPBE": 0.38}, {"member": "Mo(111)", "note": "MoCp(CO)* has a ring that lies on the slab, and holds its Mo by only one carbon, so it's well on the way to splitting.", "rev-vdW-DF2": -0.56, "r²SCAN+rVV10": -0.53, "optB88-vdW": -0.52, "RPBE": -0.84}, {"member": "Mo(321)", "rev-vdW-DF2": 0.47, "r²SCAN+rVV10": 0.53, "optB88-vdW": 0.65, "RPBE": 0.91}], "agreement": {"margin": 0.05, "all methods but RPBE": {"on_each_member's_sign": {"agree": 3, "disagree": 0}, "on_each_pair's_order": {"agree": 2, "disagree": 1}}, "all methods": {"on_each_member's_sign": {"agree": 3, "disagree": 0}, "on_each_pair's_order": {"agree": 2, "disagree": 1}}, "r²SCAN+rVV10 against rev-vdW-DF2": {"on_each_member's_sign": {"agree": 3, "disagree": 0}, "on_each_pair's_order": {"agree": 3, "disagree": 0}, "mean_difference": 0.0467, "mean_absolute_difference_as_percent_of_the_mean_size": 8.8, "mean_absolute_difference_in_changes_between_members_as_percent_of_their_mean_size": 2.7}, "optB88-vdW against rev-vdW-DF2": {"on_each_member's_sign": {"agree": 3, "disagree": 0}, "on_each_pair's_order": {"agree": 2, "disagree": 1}, "mean_difference": 0.05, "mean_absolute_difference_as_percent_of_the_mean_size": 18.1, "mean_absolute_difference_in_changes_between_members_as_percent_of_their_mean_size": 22.1}, "RPBE against rev-vdW-DF2": {"on_each_member's_sign": {"agree": 3, "disagree": 0}, "on_each_pair's_order": {"agree": 2, "disagree": 1}, "mean_difference": -0.01, "mean_absolute_difference_as_percent_of_the_mean_size": 56.9, "mean_absolute_difference_in_changes_between_members_as_percent_of_their_mean_size": 63.7}}}, {"quantity": "the barrier, as the rise from the reactants to the highest of them, the top and the products, in eV", "methods_and_checks": ["Plane-wave PAW DFT. rev-vdW-DF2 made the structures and vibrations, from starts that learned potentials proposed, and r²SCAN+rVV10, optB88-vdW and RPBE are single points on those structures. optB88-vdW is close kin to rev-vdW-DF2, so their agreement shows little, and RPBE has no dispersion, so it binds large fragments too weakly. A star marks what is adsorbed. Each fragment is alone in its cell on a clean face, where a film that grows is crowded and rough. Energies are electronic, with no zero-point energy unless they say so. Against 15 barriers of small molecules on Ru, Rh, Ir and NiAl, derived from measurements (three are those of functionals that match molecular beams, one of them RPBE), the mean absolute error was 0.41 eV (46% of the mean size) in rev-vdW-DF2, 0.50 (55%) in r²SCAN+rVV10, 0.35 (39%) in optB88-vdW and 0.16 (18%) in RPBE. On average rev-vdW-DF2 put the 7 from the gas 0.56 eV (77%) too low, the 5 splittings on the surface 0.29 eV (31%) too low and the 3 recombinations 0.28 eV (22%) too high. In rev-vdW-DF2, 29 differences between them of over 0.2 eV (0.87 on average) were 58% off, and 86% had the right sign. So rev-vdW-DF2 missed our pass mark (0.2 eV and 25%, with differences under 50% off and 85% right in sign). RPBE met it. Trends between faces are barely tested. No measured case had a halogen, a precursor or a large ligand, or was on Mo or a silicide. In all 26 whole reactions that were checked against tabulated enthalpies (of metal halides, carbonyls and RuO₄), all four methods put the way from the gaseous precursor to the film too far uphill, by a mean 1.6 to 1.9 eV a molecule (47% to 57% of the mean size). Their spread doesn't show this error, and how it's shared among the steps is unknown."], "members": [{"member": "Mo(110)", "note": "MoCp(CO)* has a ring that lies on the slab, and holds its Mo by only one carbon, so it's well on the way to splitting. Mo(Cp)* has a ring that lies on the slab, and holds its Mo by only one carbon, so it's well on the way to splitting.", "rev-vdW-DF2": 1.07, "r²SCAN+rVV10": 1.15, "optB88-vdW": 0.87, "RPBE": 0.38}, {"member": "Mo(111)", "note": "MoCp(CO)* has a ring that lies on the slab, and holds its Mo by only one carbon, so it's well on the way to splitting.", "rev-vdW-DF2": 0.12, "r²SCAN+rVV10": 0.21, "optB88-vdW": 0.1, "RPBE": 0.0}, {"member": "Mo(321)", "rev-vdW-DF2": 0.77, "r²SCAN+rVV10": 0.83, "optB88-vdW": 0.95, "RPBE": 1.31}], "agreement": {"margin": 0.05, "all methods but RPBE": {"on_each_member's_sign": {"agree": 3, "disagree": 0}, "on_each_pair's_order": {"agree": 2, "disagree": 1}}, "all methods": {"on_each_member's_sign": {"agree": 2, "disagree": 0, "too_close_to_tell": 1}, "on_each_pair's_order": {"agree": 2, "disagree": 1}}, "r²SCAN+rVV10 against rev-vdW-DF2": {"on_each_member's_sign": {"agree": 3, "disagree": 0}, "on_each_pair's_order": {"agree": 3, "disagree": 0}, "mean_difference": 0.0767, "mean_absolute_difference_as_percent_of_the_mean_size": 11.7, "mean_absolute_difference_in_changes_between_members_as_percent_of_their_mean_size": 3.2}, "optB88-vdW against rev-vdW-DF2": {"on_each_member's_sign": {"agree": 3, "disagree": 0}, "on_each_pair's_order": {"agree": 2, "disagree": 1}, "mean_difference": -0.0133, "mean_absolute_difference_as_percent_of_the_mean_size": 20.4, "mean_absolute_difference_in_changes_between_members_as_percent_of_their_mean_size": 40.0}, "RPBE against rev-vdW-DF2": {"on_each_member's_sign": {"agree": 2, "disagree": 0, "too_close_to_tell": 1}, "on_each_pair's_order": {"agree": 2, "disagree": 1}, "mean_difference": -0.09, "mean_absolute_difference_as_percent_of_the_mean_size": 68.9, "mean_absolute_difference_in_changes_between_members_as_percent_of_their_mean_size": 129.5}}}]}